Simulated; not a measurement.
{"formula": "GeO", "space_group": "P2_12_12_1", "property": "infrared spectrum", "method": {"name": "r²SCAN, from the harmonic vibrations at Γ and the Born charges", "program": "dft", "known_error": "In our tests of r²SCAN on 200 measured infrared and Raman lines of 41 crystals, half of the frequencies were within 1.6% and nine in ten within 7%, soft ones worst, but no intensity was compared with a measurement."}, "notes": ["By symmetry, the optical modes are 12A, seen in Raman spectra alone; and 11B1 + 11B2 + 11B3, seen in both Raman and infrared spectra.", "Only a few kinds of bond are examined in naming a mode's motion, so it may also stretch others.", "The lines are at their harmonic, transverse frequencies. Stability away from Γ wasn't calculated. Intensities are areas, averaged over directions and for a mole of the formula as it's written. A relative one has the largest as 100, and is null where symmetry forbids the line. Brackets give the direction of the field that is absorbed. Only the main shares of the kinetic energy are given.", "The remaining notes are on the crystal's structure and ground state.", "The gap in r²SCAN is typically 20 to 30% too narrow, by our tests."], "caution": "Some of these results are doubtful; see the notes after them.", "structure": {"cell": {"a": 4.622, "b": 5.033, "c": 10.605}, "sites": [["Ge", "4a", 0.1152, 0.0017, 0.4859], ["Ge", "4a", 0.2163, 0.7164, 0.7533], ["O", "4a", 0.013, 0.5307, 0.1889], ["O", "4a", 0.2127, 0.6589, 0.9364]], "relaxed_in": "r²SCAN", "starting_structure": "a calculated one from the Alexandria database"}, "values": {"infrared_active_lines": 33, "strongest_line_cm-1": 443, "its_intensity_km_per_mol": 645, "total_intensity_km_per_mol": 2053, "highest_polar_longitudinal_frequency_cm-1": 662, "lines": [{"frequency_cm-1": 37, "symmetry": "B1 (∥ c)", "relative_intensity": 0, "raman_active": true, "kinetic_energy": "Ge 83%, O 17%"}, {"frequency_cm-1": 48, "symmetry": "A", "relative_intensity": null, "raman_active": true, "kinetic_energy": "Ge 87%"}, {"frequency_cm-1": 87, "symmetry": "A", "relative_intensity": null, "raman_active": true, "kinetic_energy": "Ge 85%"}, {"frequency_cm-1": 94, "symmetry": "B2 (∥ b)", "relative_intensity": 0, "raman_active": true, "kinetic_energy": "Ge 85%"}, {"frequency_cm-1": 98, "symmetry": "B3 (∥ a)", "relative_intensity": 0, "raman_active": true, "kinetic_energy": "Ge 84%, O 16%"}, {"frequency_cm-1": 116, "symmetry": "B1 (∥ c)", "relative_intensity": 0, "raman_active": true, "kinetic_energy": "Ge 87%"}, {"frequency_cm-1": 118, "symmetry": "A", "relative_intensity": null, "raman_active": true, "kinetic_energy": "O 54%, Ge 46%"}, {"frequency_cm-1": 128, "symmetry": "B2 (∥ b)", "relative_intensity": 0, "raman_active": true, "kinetic_energy": "Ge 81%, O 19%"}, {"frequency_cm-1": 128, "symmetry": "B3 (∥ a)", "relative_intensity": 0, "raman_active": true, "kinetic_energy": "Ge 74%, O 26%"}, {"frequency_cm-1": 139, "symmetry": "A", "relative_intensity": null, "raman_active": true, "kinetic_energy": "Ge 68%, O 32%"}, {"frequency_cm-1": 142, "symmetry": "B2 (∥ b)", "relative_intensity": 0, "raman_active": true, "kinetic_energy": "Ge 64%, O 36%"}, {"frequency_cm-1": 155, "symmetry": "B1 (∥ c)", "relative_intensity": 0, "raman_active": true, "kinetic_energy": "Ge 92%"}, {"frequency_cm-1": 156, "symmetry": "B3 (∥ a)", "relative_intensity": 1, "raman_active": true, "kinetic_energy": "Ge 94%"}, {"frequency_cm-1": 170, "symmetry": "B3 (∥ a)", "relative_intensity": 0, "raman_active": true, "kinetic_energy": "Ge 74%, O 26%"}, {"frequency_cm-1": 180, "symmetry": "A", "relative_intensity": null, "raman_active": true, "kinetic_energy": "Ge 68%, O 32%"}, {"frequency_cm-1": 198, "symmetry": "B2 (∥ b)", "relative_intensity": 0, "raman_active": true, "kinetic_energy": "Ge 64%, O 36%"}, {"frequency_cm-1": 200, "symmetry": "B1 (∥ c)", "relative_intensity": 2, "raman_active": true, "kinetic_energy": "Ge 87%"}, {"frequency_cm-1": 205, "symmetry": "A", "relative_intensity": null, "raman_active": true, "kinetic_energy": "Ge 81%, O 19%"}, {"frequency_cm-1": 230, "symmetry": "B2 (∥ b)", "relative_intensity": 0, "raman_active": true, "kinetic_energy": "Ge 79%, O 21%"}, {"frequency_cm-1": 243, "symmetry": "B3 (∥ a)", "relative_intensity": 0, "raman_active": true, "kinetic_energy": "Ge 87%"}, {"frequency_cm-1": 254, "symmetry": "A", "relative_intensity": null, "raman_active": true, "kinetic_energy": "Ge 82%, O 18%"}, {"frequency_cm-1": 267, "symmetry": "B1 (∥ c)", "relative_intensity": 1, "raman_active": true, "kinetic_energy": "Ge 85%"}, {"frequency_cm-1": 268, "symmetry": "B2 (∥ b)", "relative_intensity": 1, "raman_active": true, "kinetic_energy": "Ge 79%, O 21%"}, {"frequency_cm-1": 276, "symmetry": "B3 (∥ a)", "relative_intensity": 3, "raman_active": true, "kinetic_energy": "O 70%, Ge 30%"}, {"frequency_cm-1": 302, "symmetry": "B1 (∥ c)", "relative_intensity": 15, "raman_active": true, "kinetic_energy": "O 81%, Ge 19%"}, {"frequency_cm-1": 314, "symmetry": "A", "relative_intensity": null, "raman_active": true, "kinetic_energy": "O 60%, Ge 40%"}, {"frequency_cm-1": 339, "symmetry": "B3 (∥ a)", "relative_intensity": 3, "raman_active": true, "kinetic_energy": "O 64%, Ge 36%"}, {"frequency_cm-1": 339, "symmetry": "B2 (∥ b)", "relative_intensity": 0, "raman_active": true, "kinetic_energy": "O 81%, Ge 19%"}, {"frequency_cm-1": 373, "symmetry": "B1 (∥ c)", "relative_intensity": 0, "raman_active": true, "kinetic_energy": "O 72%, Ge 28%"}, {"frequency_cm-1": 389, "symmetry": "B3 (∥ a)", "relative_intensity": 0, "raman_active": true, "kinetic_energy": "O 90%", "motion": "stretches Ge–O"}, {"frequency_cm-1": 389, "symmetry": "B1 (∥ c)", "relative_intensity": 39, "raman_active": true, "kinetic_energy": "O 88%", "motion": "stretches Ge–O"}, {"frequency_cm-1": 403, "symmetry": "B2 (∥ b)", "relative_intensity": 3, "raman_active": true, "kinetic_energy": "O 87%", "motion": "stretches Ge–O"}, {"frequency_cm-1": 405, "symmetry": "B1 (∥ c)", "relative_intensity": 47, "raman_active": true, "kinetic_energy": "O 89%", "motion": "stretches Ge–O"}, {"frequency_cm-1": 410, "symmetry": "A", "relative_intensity": null, "raman_active": true, "kinetic_energy": "O 78%, Ge 22%", "motion": "stretches Ge–O"}, {"frequency_cm-1": 430, "symmetry": "A", "relative_intensity": null, "raman_active": true, "kinetic_energy": "O 90%", "motion": "stretches Ge–O"}, {"frequency_cm-1": 443, "symmetry": "B2 (∥ b)", "relative_intensity": 100, "raman_active": true, "kinetic_energy": "O 84%, Ge 16%", "motion": "stretches Ge–O"}, {"frequency_cm-1": 465, "symmetry": "B3 (∥ a)", "relative_intensity": 80, "raman_active": true, "kinetic_energy": "O 89%", "motion": "stretches Ge–O"}, {"frequency_cm-1": 498, "symmetry": "B1 (∥ c)", "relative_intensity": 0, "raman_active": true, "kinetic_energy": "O 90%", "motion": "stretches Ge–O"}, {"frequency_cm-1": 500, "symmetry": "A", "relative_intensity": null, "raman_active": true, "kinetic_energy": "O 92%", "motion": "stretches Ge–O"}, {"frequency_cm-1": 537, "symmetry": "B2 (∥ b)", "relative_intensity": 7, "raman_active": true, "kinetic_energy": "O 87%", "motion": "stretches Ge–O"}, {"frequency_cm-1": 556, "symmetry": "B3 (∥ a)", "relative_intensity": 6, "raman_active": true, "kinetic_energy": "O 85%", "motion": "stretches Ge–O"}, {"frequency_cm-1": 576, "symmetry": "A", "relative_intensity": null, "raman_active": true, "kinetic_energy": "O 97%", "motion": "stretches Ge–O"}, {"frequency_cm-1": 620, "symmetry": "B2 (∥ b)", "relative_intensity": 1, "raman_active": true, "kinetic_energy": "O 96%", "motion": "stretches Ge–O"}, {"frequency_cm-1": 625, "symmetry": "B3 (∥ a)", "relative_intensity": 5, "raman_active": true, "kinetic_energy": "O 96%", "motion": "stretches Ge–O"}, {"frequency_cm-1": 661, "symmetry": "B1 (∥ c)", "relative_intensity": 0, "raman_active": true, "kinetic_energy": "O 96%", "motion": "stretches Ge–O"}]}, "ground_state": {"method": "r²SCAN", "program": "dft", "energy_above_hull_meV_per_atom": 190, "magnetic_order": "none"}, "notes_on_the_results": {"notes": ["The second strongest line, at 465 cm⁻¹, is 80% as strong as the strongest, so a small error could make them change places.", "The Born charges, as means over directions and each element's atoms, are 2.74 for Ge and −2.74 for O. A line's dipole needn't follow from the mean Born charges, since their principal values run from 1.99 to 3.56 for Ge and from −4.58 to −0.92 for O.", "The remaining notes are on the crystal's structure and ground state.", "Another structure of this formula, one built by analogy with a form of PbO, in space group Pca2_1, whose strongest bonds, judged by their lengths, form layers, lies 47 meV per atom below the crystal."]}, "run_times": {"this_property": ["r²SCAN DFPT Γ-point phonons, permittivity and Born charges with their ground state (16 atoms, 100 k-points, further k-points of its own for the field's response): 11 min on 4 vCPUs (Intel Xeon Platinum 8488C)."]}}